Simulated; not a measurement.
{"step": "MoOBr3* → MoBr3* + O*", "face": "Mo₅Si₃(110)", "about": "Part of a network of reactions for the thermal atomic layer deposition of Mo5Si3 on itself. The slab was cut from the crystal at rev-vdW-DF2's lattice (a = 9.661, c = 4.905 Å), and is 6.8 Å thick, with its lowest 39% of atoms held and Si outermost. In rev-vdW-DF2 it had the lowest surface energy of 18 endings of 3 low-index faces that aren't polar, each in its smallest cell, at chemical potentials midway between those of the film's equilibria with its two neighbouring solids. In rev-vdW-DF2's tests of this slab with Cl, CO and an adatom, a finer k-mesh than the energies' moved an energy of adsorption by up to 0.01 eV (0.7%), a wider cell (where the site was the same) by 0.010 eV (0.5%), and more held layers by 0.11 eV (5.8%), where the percentages are of those energies' mean size.", "method": "Plane-wave PAW DFT in our DFT code. rev-vdW-DF2 made the structures and vibrations, from starts that learned potentials proposed, and r²SCAN+rVV10, optB88-vdW and RPBE are single points on those structures. optB88-vdW is close kin to rev-vdW-DF2, so their agreement shows little, and RPBE has no dispersion, so it binds large fragments too weakly. A star marks what is adsorbed. Each fragment is alone in its cell on a clean face, where a film that grows is crowded and rough. Energies are electronic, with no zero-point energy unless they say so. The slab is Mo30Si24, with its lowest 21 atoms held, in a cell of 1.01 nm² by 22.5 Å, with a dipole correction. Its k-mesh is 2×2 shifted for structures and 3×3 for energies, which are extrapolated from a Gaussian smearing of 0.2 eV. Each energy had a search for lower electronic states. rev-vdW-DF2's also tested for a magnet, and the other methods have spin only where it found one. Wavenumbers are with the slab held still, so by the reduced mass the stretch of a bond to one of its atoms is too low, by up to about half where that atom is much the lighter. Reactants and products are each at their lowest found, and apart, from runs that aren't among those timed here. Atoms count as bonded within 1.22 times the sum of their covalent radii plus 0.1 Å, and hollows of different stacking aren't told apart.", "search": "The learned potential PET-MAD began 18 scans and 40 guesses with the bonds half made, and refined the lowest, which it also tried at 24 other places. Another learned potential climbed from 32 copies of the lowest tops. DFT tried 2 of the lowest paths, and a lower one may exist. Moves between sites and conformers are taken to be faster than the step. One calculator jumped between all these structures, which is the likely cause of any warning on its trajectory's energy.", "known_errors": ["Against 15 barriers of small molecules on Ru, Rh, Ir and NiAl, derived from measurements (three are those of functionals that match molecular beams, one of them RPBE), the mean absolute error was 0.41 eV (46% of the mean size) in rev-vdW-DF2, 0.50 (55%) in r²SCAN+rVV10, 0.35 (39%) in optB88-vdW and 0.16 (18%) in RPBE. On average rev-vdW-DF2 put the 7 from the gas 0.56 eV (77%) too low, the 5 splittings on the surface 0.29 eV (31%) too low and the 3 recombinations 0.28 eV (22%) too high. In rev-vdW-DF2, 29 differences between them of over 0.2 eV (0.87 on average) were 58% off, and 86% had the right sign. So rev-vdW-DF2 missed our pass mark (0.2 eV and 25%, with differences under 50% off and 85% right in sign). RPBE met it. Trends between faces are barely tested. No measured case had a halogen, a precursor or a large ligand, or was on Mo or a silicide.", "In all 26 whole reactions that were checked against tabulated enthalpies (of metal halides, carbonyls and RuO₄), all four methods put the way from the gaseous precursor to the film too far uphill, by a mean 1.6 to 1.9 eV a molecule (47% to 57% of the mean size). Their spread doesn't show this error, and how it's shared among the steps is unknown.", "A random 162 steps were searched again on PET-MAD alone, about three times as hard and from another seed. In rev-vdW-DF2 its top was over 0.1 eV lower (about 14% of a typical barrier) in 24, and that much higher in 11. Only 10 of the lower ones were converged saddles that lead to the products, and those were at most 0.5 eV lower.", "As a test of the program alone, VASP made r²SCAN+rVV10 single points on the same structures for 1099 steps of smaller fragments without spin. Its barriers differed from our DFT code's by a mean 0.004 eV (0.6% of their mean size), and by at most 0.03."], "outcome": "The top is a saddle that was converged on DFT's forces, with a negative curvature along its mode. DFT relaxations from its two sides gave the structures before and after it. Those could stop at 0.05 eV/Å, so either may be a shelf and no true minimum.", "top_above_the_reactants_eV": {"rev-vdW-DF2": 0.25, "r²SCAN+rVV10": 0.25, "optB88-vdW": 0.25, "RPBE": 0.29, "range": "0.04 eV, 15% of their mean size (0.00 eV without RPBE)"}, "reaction_energy_eV": {"rev-vdW-DF2": -1.25, "r²SCAN+rVV10": -1.34, "optB88-vdW": -1.25, "RPBE": -1.19, "range": "0.15 eV, 12% of their mean size (0.09 eV without RPBE)", "signs": "agree"}, "rates": {"about": "By transition-state theory, at kT/h over the highest in free energy of the top and the two sides, with no tunnelling, diffusion or count of equivalent paths. Where two fragments meet, a constant is per site, and is to be multiplied by both coverages. The adsorbate's atoms vibrate harmonically on a rigid slab, with imaginary modes and those under 50 cm⁻¹ raised to that, which understates the entropy of what is loosely bound.", "°C": [200, 300, 400], "forward": {"rev-vdW-DF2_zero_point_change_to_the_top_eV": -0.03, "rev-vdW-DF2_prefactor_over_the_top_at_300_°C_per_s": "5.5e+12", "log10_rate_constant_per_s": {"rev-vdW-DF2": [10.3, 10.8, 11.1], "r²SCAN+rVV10": [10.3, 10.8, 11.1], "optB88-vdW": [10.3, 10.7, 11.1], "RPBE": [9.9, 10.4, 10.8], "range": [0.4, 0.4, 0.3], "range_without_RPBE": [0.0, 0.1, 0.0]}}, "backward": {"rev-vdW-DF2_zero_point_change_to_the_top_eV": -0.02, "rev-vdW-DF2_prefactor_over_the_top_at_300_°C_per_s": "5.0e+12", "log10_rate_constant_per_s": {"rev-vdW-DF2": [-3.1, -0.3, 1.6], "r²SCAN+rVV10": [-4.1, -1.1, 0.9], "optB88-vdW": [-3.2, -0.4, 1.6], "RPBE": [-2.9, -0.1, 1.8], "range": [1.2, 1.0, 0.9], "range_without_RPBE": [1.0, 0.8, 0.7]}}}, "in_rev-vdW-DF2": {"apart": {"MoOBr3*": "Mo to 3 Mo and 3 Si; Br to 2 Mo (×2); O to 1 Si", "MoBr3*": "Mo to 3 Mo and 3 Si; Br to 2 Mo (×2)", "O*": "O to 2 Mo and 1 Si"}, "along_the_path": {"before": {"eV_against_the_top_on_the_structures_mesh": -0.25, "parting_Mo1–O5_Å": 2.03, "bonded": "Mo to 3 Mo and 3 Si; Br to 2 Mo (×2); O to 1 Si"}, "top": {"eV_against_the_top_on_the_structures_mesh": 0.0, "parting_Mo1–O5_Å": 2.3, "bonded": "Mo to 3 Mo and 3 Si; Br to 2 Mo (×2); O to 2 Si"}, "after": {"eV_against_the_top_on_the_structures_mesh": -1.0, "parting_Mo1–O5_Å": 3.5, "bonded": "Mo to 3 Mo and 3 Si; Br to 2 Mo (×2); O to 2 Si"}}, "at_the_top": {"bonds_to_the_slab_Å": {"Mo1–Si(s)": [2.49, 2.51, 2.54], "Mo1–Mo(s)": [3.01, 3.05, 3.16], "Br2–Mo(s)": [2.66, 2.68], "Br4–Mo(s)": [2.6, 2.68], "O5–Si(s)": [1.66, 2.19]}, "own_bonds_Å": {"Mo1–Br2": 2.81, "Mo1–Br3": 2.5, "Mo1–Br4": 2.73, "Mo1–O5": 2.3}, "bader_charge_e": -1.86, "bader_charges_e": {"Mo1": 0.79, "Br2": -0.42, "Br3": -0.45, "Br4": -0.4, "O5": -1.39}, "work_function_eV": {"clean": 4.92, "with_it": 5.46}, "d_band_centre_of_the_bonded_atoms_when_clean_eV": -0.34, "largest_move_of_a_slab_atom_Å": 0.31, "wavenumbers_cm-1": "156i 40 75 79 92 106 122 134 156 165 177 183 225 263 671", "structure_Å": "Mo1 0.00 0.00 0.90; Br2 -2.75 0.36 1.37; Br3 0.46 0.00 3.36; Br4 0.60 -2.63 1.34; O5 -0.24 2.25 1.30; Mo(s) 0.70 0.54 -2.02; Si(s) -1.00 -1.22 -1.03; Mo(s) -1.94 1.36 -0.96; Mo(s) 1.76 -1.94 -0.88; Si(s) 2.33 0.50 0.13; Si(s) 0.74 2.25 -0.04; Mo(s) -3.72 -0.59 -0.94; Mo(s) -0.08 -3.95 -0.90; Si(s) -1.33 3.69 0.06"}}, "run_times": ["a search for a fragment's poses with the learned potential PET-MAD (59 atoms): 705 s on 16 vCPUs (Intel Xeon).", "a search for a step's saddles with the learned potential PET-MAD (59 atoms): 527 s on 16 vCPUs (AMD EPYC).", "rev-vdW-DF2 search for a saddle and its ends in our DFT code, with the learned potential PET-MAD choosing the steps (59 atoms): 448 s on 16 vCPUs (AMD EPYC).", "rev-vdW-DF2 relaxation of a slab in our DFT code (54 atoms): 20 s on 16 vCPUs (AMD EPYC).", "rev-vdW-DF2 single point on a slab in our DFT code, with a search for lower electronic states, 3 runs (54 to 59 atoms): 14 to 317 s each on 16 vCPUs (AMD EPYC, Intel Xeon).", "r²SCAN+rVV10 single point on a slab in our DFT code, with a search for lower electronic states, 2 runs (54 to 59 atoms): 72 to 105 s each on 16 vCPUs (AMD EPYC, Intel Xeon).", "optB88-vdW single point on a slab in our DFT code, with a search for lower electronic states, 2 runs (54 to 59 atoms): 19 to 28 s each on 16 vCPUs (AMD EPYC).", "RPBE single point on a slab in our DFT code, with a search for lower electronic states, 2 runs (54 to 59 atoms): 16 to 28 s each on 16 vCPUs (AMD EPYC).", "searches for saddles and their ends with a learned potential, and not DFT (59 atoms): 22 s on one shared H100.", "rev-vdW-DF2 force constants of an adsorbate by finite differences in our DFT code (59 atoms): 555 s on 16 vCPUs (Intel Xeon)."]}